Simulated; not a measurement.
{"material": "amorphous Sb₃₇Te₅₅Se₈", "nominal_atomic_percent": {"Sb": 37.0, "Se": 8.0, "Te": 55.0}, "how_its_cells_were_made": "A learned potential (a NEP) cooled 6 melts of about 100 atoms (starting temperature 1200 K) at 0.7 to 6.3 K/ps, under 0.3 GPa, and another, PET-MAD, annealed them. VASP, in r²SCAN+rVV10 without spin, then relaxed each glass's atoms and volume at 0 K. The melts were cooled under a load, which was chosen to bring six trial glasses near their measured densities. So fast a quench leaves more disorder than a real glass has, and the composition may really crystallise or unmix.", "remarks": ["Some of these results are doubtful; see the notes after them."], "cells": 5, "density": {"method": "The volume that VASP's r²SCAN+rVV10 gave after the learned potential's quench.", "known_error": "It was about 4% under the measured density in 32 chalcogenide glasses and films.", "g_per_cm3": 5.82}, "thermal_conductivity": {"method": "Calculated by the harmonic theory of Allen and Feldman, in r²SCAN+rVV10 without spin, by our plane-wave PAW DFT code. That relaxed each cell's atoms again at its volume, to 0.003 eV/Å, and found its force constants by perturbation theory, at 300 eV and Γ. They were interpolated to 4×4×4 wavevectors, with the long-ranged forces of the Born charges. Those forces are left out in cells 1, 2, 3 and 5, where the filled and empty levels at that k-point, which may be a defect's, lie within 0.5 eV, and the levels there are smeared by 0.05 eV. A mode's diffusivity sums its couplings to the others by the heat flux, and we gave that sum's delta function a Gaussian's standard deviation of 0.27 to 0.29 meV, which is four spacings of the lower half of the modes. The modes have Bose–Einstein statistics, and the structure is frozen at every temperature. Anharmonicity, the long free paths of sound waves, any electrons' heat and a film's interfaces are left out.", "known_error": "It usually reads low, and it failed its check on changes. For about 35 chalcogenide glasses and films at room temperature, it gave a median of about 0.75 of the measured value, and 0.6 to 1.15 for eight in ten. Most bulk selenides read about 0.7, as did Ge₂Sb₂Te₅, the best-measured film, while one laboratory's films and two Te-rich glasses mostly read high. It followed the changes among bulk Ge–Ga–Se glasses, but among like tellurides it did worse than assuming none. Other temperatures are unchecked, and many such glasses soften or crystallise below 600 K.", "numerical_tests": "In tests on about ten chalcogenide cells, another k-point moved the value at 300 K by up to 4%, and the recommended 500 eV by about 1% at most. Leaving out the Born charges' forces lowered it by 2 to 6%. VASP's force constants, with our own sum, gave 7% more in one cell. Twice the atoms moved GeSe₂'s by −1 ± 3%.", "cautions": ["Some of these results are doubtful; see the notes after them."], "at_300_k_w_per_m_k": 0.169, "its_standard_error_over_the_cells": 0.005, "by_cell_at_300_k_w_per_m_k": {"1": 0.16, "2": 0.158, "3": 0.169, "4": 0.186, "5": 0.172}, "thermal_diffusivity_at_300_k_mm2_per_s": 0.145, "by_temperature_w_per_m_k": {"100 K": 0.158, "150 K": 0.164, "200 K": 0.167, "250 K": 0.168, "300 K": 0.169, "400 K": 0.17, "500 K": 0.17, "600 K": 0.17}, "notes_on_the_results": {"cautions": ["In cells 4 and 5, some interpolated modes away from Γ are imaginary, and are left out.", "In cells 4 and 5, halving or doubling the Gaussian changes the value at 300 K by 12 to 31%.", "In cells 4 and 5, halving or doubling the Gaussian changes the value at 100 K by 14 to 33%.", "Cell 2: It had an imaginary mode of 3.0 cm⁻¹ at Γ, and was pushed along that and relaxed again."]}}, "minimum_thermal_conductivity": {"method": "Cahill and Pohl's formula, for comparison, with the speeds of sound from Voigt's averages of VASP's r²SCAN+rVV10 elastic constants. For those a learned potential proposed how the ions follow a strain.", "known_error": "It reads high. For about 35 chalcogenides, the value at 300 K was a median 1.3 times the measured one, and 1.1 to 2.1 for eight in ten. Such cells' Young's moduli average about 14% under the measured ones, so the speeds are probably a little low.", "longitudinal_and_transverse_speeds_km_per_s": [2.23, 1.17], "at_300_k_w_per_m_k": 0.24, "at_high_temperature_w_per_m_k": 0.24}, "thermodynamics": {"method": "Our harmonic sums over the same r²SCAN+rVV10 modes of our DFT code, at constant volume.", "known_error": "They weren't checked against measurements. They leave out anharmonicity, expansion, the glass transition and the configurational entropy.", "heat_capacity_j_per_g_k": {"100 K": 0.173, "150 K": 0.189, "200 K": 0.196, "250 K": 0.199, "300 K": 0.201, "400 K": 0.203, "500 K": 0.204, "600 K": 0.204}, "vibrational_entropy_at_300_k_j_per_k_and_mole_of_atoms": 50.1, "zero_point_energy_mev_per_atom": 17.1}, "vibrations": {"method": "Our sums over the same harmonic r²SCAN+rVV10 modes and Allen–Feldman diffusivities of our DFT code, with the cells pooled. A participation ratio is 1 where all atoms share a mode's energy equally.", "known_error": "They weren't checked against measurements. In four cells of various glasses, VASP's wavenumbers agreed within about 5 cm⁻¹ (root mean square). So small a cell describes the lowest band poorly, and overstates a localised mode's participation ratio.", "columns": ["per cent of the modes", "their mean diffusivity in mm²/s", "per cent of the conductivity at 300 K", "their mean participation ratio at Γ", "per cent of the infrared intensity at Γ, by the Born charges of cell 4"], "by_wavenumber_per_cm": {"0 to 20": [3.6, 0.603, 15.2, 0.43, 2.1], "20 to 40": [13.0, 0.274, 25.0, 0.51, 6.5], "40 to 60": [16.9, 0.19, 22.4, 0.5, 9.9], "60 to 80": [14.9, 0.139, 14.5, 0.45, 16.2], "80 to 100": [10.8, 0.093, 7.0, 0.31, 15.3], "100 to 120": [8.9, 0.078, 4.8, 0.23, 18.8], "120 to 140": [8.9, 0.064, 3.9, 0.25, 14.7], "140 to 160": [12.2, 0.065, 5.4, 0.29, 10.6], "160 to 180": [7.5, 0.031, 1.6, 0.18, 2.2], "180 to 200": [2.2, 0.004, 0.1, 0.04, 2.5], "200 to 220": [1.0, 0.002, 0.0, 0.03, 1.1], "220 to 240": [0.1, 0.0, 0.0, 0.02, 0.0]}}, "notes_on_the_results": {"remarks": ["3 of the 6 melts showed Bragg peaks at first, and ended amorphous only when cooled again, faster.", "1 of the 6 melts ended with crystallites or stacked layers, and is left out."]}, "run_times": ["r²SCAN+rVV10 relaxation, perturbation theory and Allen–Feldman sums in our DFT code, 4 runs (98 to 102 atoms): 3,165 to 5,844 s each on 16 vCPUs (AMD EPYC).", "r²SCAN+rVV10 relaxation, perturbation theory with a field and Allen–Feldman sums in our DFT code (98 atoms): 3,176 s on 16 vCPUs (AMD EPYC)."]}